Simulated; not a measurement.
{"material": "amorphous Si₆₀N₂₁H₁₉ at 2.172 g/cm³", "family": "covalent amorphous films", "design": {"base": "Si", "second": "H", "second_percent": 19, "third": "N", "third_percent": 21, "fourth": null, "fourth_percent": 0, "packing": 89}, "nominal_atomic_percent": {"H": 19.0, "N": 21.0, "Si": 60.0}, "method": "One cell of this glass, which learned potentials quenched from the melt and DFT then relaxed. One cell's values scatter about the glass's. Springs hindered gas molecules from forming while it was hot, and where there is Si they also hinder any O from bonding to C or H. The density is an input. So fast a quench leaves far more dangling bonds than a real film has, and the composition may really crystallise or unmix. VASP then calculated the cells in r²SCAN+rVV10 at one k-point, without spin. A cell counts as relaxed if no force is over 0.15 eV/Å. A learned potential proposes how the ions follow a strain or a field, and directions in which it slides are pinned. That can leave one cell's modulus a fifth too high. The moduli are Voigt's averages, an upper bound. Neighbours are counted within 0.4 Å of the sum of their covalent radii but not across four-membered rings, and their means are over the atoms other than hydrogen. The mean bond length averages each kind of bond's median, and leaves out bonds to hydrogen. The formation energy is from the elements' crystals and molecules, whose runs had their own cutoff and k-meshes, with no correction. The electrons' responses are plain r²SCAN's. The spectrum is of independent electrons on a finer mesh, with the empty bands raised by HSE06's shift. The index is at 633 nm, from ε∞ in a finite field, with that spectrum's dispersion. A defect's absorption can pull a cell's index below √ε∞.", "check_against_measurements": {"summary": "Against measurements on deposited films, at their measured densities, this method's mean error, and its root-mean-square error in a change, were: Young's modulus 15% high and 31% (9 cases, and 4 with no value); index 31% high and 76% (10 cases, and 7 with no value); dielectric constant κ 4% low and 23% (13 cases, and 1 with no value). Over amorphous materials of all sorts, they were 1% high and 2% for 50 bond lengths, and 1% high and 13% for 53 coordination numbers. The index did no better than predicting no change. No formation energy or thermal conductivity was compared.", "properties": {"Young's modulus": {"bar": "missed, with an error in a change of 31%, against a bar of 22% and 143% for predicting no change", "least_change_taken_as_resolved": "37%"}, "dielectric constant κ": {"bar": "missed, with an error in a change of 23%, against a bar of 15% and 40% for predicting no change", "least_change_taken_as_resolved": "27%"}, "mean bond length": {"bar": "missed, with an error in a change of 2.7% among films, against a bar of 2% and 22% for predicting no change", "least_change_taken_as_resolved": "4%"}, "mean coordination number": {"bar": "missed, with an error in a change of 13% (15% among films), against a bar of 10% and 69% for predicting no change", "least_change_taken_as_resolved": "17%"}}, "failed": {"refractive index": "an error in a change of 76%, against a bar of 3.5% and 18% for predicting no change"}}, "atoms_in_the_cell": {"H": 22, "N": 24, "Si": 69}, "density_g_per_cm3": 2.172, "youngs_modulus_gpa": 97.456, "mean_coordination": 3.742, "mean_bond_length_angstrom": 2.105, "formation_energy_ev_per_atom": -0.201, "pressure_gpa": -1.579, "static_dielectric_constant": 11.875, "refractive_index": 3.218, "bulk_modulus_gpa": 59.362, "shear_modulus_gpa": 39.733, "electronic_dielectric_constant": 8.758, "hse06_gap_between_levels_at_gamma_ev": 0.768, "failures": [], "structure_from_the_learned_potential": {"cubic_cell_side_angstrom": 12.063, "positions_angstrom": {"H": [[2.22, 8.651, 11.469], [5.038, 11.172, 3.51], [7.39, 6.213, 3.401], [5.651, 6.515, 5.361], [7.979, 7.722, 7.217], [1.456, 5.625, 0.872], [0.133, 11.356, 3.302], [3.658, 11.077, 0.202], [0.882, 11.657, 6.79], [5.89, 10.146, 10.024], [6.617, 7.278, 0.281], [5.903, 9.984, 0.155], [7.58, 4.715, 6.695], [8.259, 10.809, 10.559], [5.777, 11.839, 6.576], [0.671, 6.488, 10.245], [0.209, 8.565, 6.422], [4.053, 5.08, 8.354], [4.886, 5.613, 3.378], [4.211, 8.886, 0.758], [3.466, 0.653, 6.854], [6.391, 9.498, 7.837]], "N": [[10.011, 0.98, 7.742], [6.123, 7.402, 5.363], [6.322, 0.401, 10.894], [5.053, 1.318, 8.544], [6.715, 2.257, 6.597], [8.637, 12.009, 5.901], [5.316, 0.776, 1.672], [8.622, 3.298, 8.637], [11.349, 2.545, 9.614], [10.078, 0.617, 2.606], [9.04, 1.159, 10.352], [9.884, 10.42, 4.152], [11.196, 0.743, 5.171], [5.808, 8.936, 2.877], [8.009, 0.826, 0.856], [8.649, 9.128, 1.883], [7.266, 1.671, 3.387], [9.309, 2.928, 5.868], [7.506, 12.054, 8.4], [7.324, 9.499, 5.224], [4.898, 1.127, 4.648], [6.553, 10.525, 0.712], [7.461, 11.317, 3.204], [2.043, 0.885, 4.893]], "Si": [[2.416, 2.902, 2.263], [6.303, 0.809, 7.479], [5.882, 4.727, 10.695], [4.42, 6.053, 2.02], [6.276, 5.852, 0.621], [8.362, 0.704, 2.519], [3.91, 5.77, 9.682], [9.514, 6.37, 9.427], [3.187, 8.028, 6.783], [2.144, 8.589, 3.316], [4.505, 2.915, 11.368], [10.019, 9.6, 8.431], [2.119, 2.649, 4.591], [2.27, 5.213, 2.056], [11.299, 10.412, 0.164], [11.428, 7.194, 10.578], [3.943, 8.017, 8.985], [9.767, 2.048, 9.07], [0.676, 0.817, 5.971], [10.602, 4.135, 5.809], [1.655, 4.757, 9.89], [9.404, 8.918, 0.276], [1.464, 0.792, 11.055], [2.488, 5.912, 6.084], [6.192, 8.947, 9.201], [10.998, 0.614, 1.057], [3.487, 9.696, 5.12], [3.64, 2.132, 7.92], [2.584, 2.65, 9.927], [0.024, 8.95, 1.912], [8.972, 11.624, 7.595], [4.287, 8.349, 2.141], [3.561, 0.177, 5.332], [3.681, 3.702, 6.06], [7.688, 5.188, 2.368], [1.388, 6.308, 3.965], [11.874, 9.494, 10.047], [11.802, 3.559, 11.0], [8.255, 4.453, 9.969], [9.99, 9.045, 3.078], [5.837, 0.373, 3.347], [5.607, 2.667, 5.266], [6.536, 3.239, 3.174], [4.716, 2.432, 1.625], [10.938, 7.2, 0.764], [6.448, 0.167, 0.512], [0.728, 2.116, 0.728], [7.107, 9.848, 2.159], [9.969, 5.281, 1.782], [8.306, 10.8, 4.727], [0.551, 1.452, 9.035], [7.763, 0.039, 10.079], [2.28, 9.343, 10.139], [7.738, 7.847, 5.756], [10.894, 11.781, 3.827], [4.857, 0.932, 10.22], [10.776, 5.908, 7.464], [9.792, 7.389, 4.678], [5.743, 8.908, 4.611], [8.014, 3.334, 6.985], [9.659, 3.912, 11.907], [10.855, 8.129, 6.667], [9.81, 1.274, 6.042], [11.057, 5.532, 3.94], [3.218, 11.391, 10.875], [9.268, 1.587, 11.995], [0.565, 3.151, 6.332], [8.501, 8.449, 9.943], [0.932, 5.062, 7.672]]}}, "structure_relaxed_by_dft": {"cubic_cell_side_angstrom": 12.063, "positions_angstrom": {"H": [[2.178, 8.649, 11.547], [5.001, 11.173, 3.358], [7.366, 6.264, 3.386], [5.568, 6.552, 5.476], [7.983, 7.655, 7.212], [1.501, 5.63, 0.866], [0.161, 11.307, 3.328], [3.722, 11.099, 0.294], [0.775, 11.682, 6.828], [5.857, 10.175, 10.042], [6.624, 7.285, 0.264], [5.824, 10.016, 0.198], [7.519, 4.719, 6.743], [8.291, 10.79, 10.558], [5.802, 11.788, 6.586], [0.722, 6.55, 10.201], [0.146, 8.633, 6.321], [4.055, 5.064, 8.336], [4.904, 5.603, 3.403], [4.253, 8.849, 0.722], [3.581, 0.326, 6.821], [6.383, 9.527, 7.838]], "N": [[10.024, 0.986, 7.711], [6.107, 7.394, 5.356], [6.37, 0.433, 10.881], [5.008, 1.277, 8.549], [6.7, 2.229, 6.624], [8.632, 12.01, 5.892], [5.359, 0.822, 1.632], [8.654, 3.291, 8.639], [11.415, 2.524, 9.602], [10.097, 0.581, 2.575], [9.088, 1.14, 10.33], [9.873, 10.418, 4.142], [11.176, 0.756, 5.137], [5.809, 8.919, 2.874], [8.056, 0.787, 0.833], [8.65, 9.139, 1.856], [7.282, 1.668, 3.353], [9.273, 2.944, 5.857], [7.531, 12.049, 8.399], [7.328, 9.481, 5.211], [4.927, 1.048, 4.66], [6.538, 10.528, 0.707], [7.455, 11.306, 3.197], [2.046, 0.869, 4.918]], "Si": [[2.428, 2.899, 2.304], [6.297, 0.771, 7.49], [5.868, 4.752, 10.676], [4.433, 6.046, 2.048], [6.261, 5.869, 0.619], [8.376, 0.684, 2.503], [3.878, 5.802, 9.64], [9.529, 6.368, 9.414], [2.813, 8.165, 6.871], [2.151, 8.612, 3.296], [4.549, 2.922, 11.382], [10.037, 9.6, 8.409], [2.123, 2.627, 4.62], [2.282, 5.212, 2.073], [11.32, 10.401, 0.17], [11.453, 7.201, 10.563], [3.904, 8.059, 8.961], [9.822, 2.04, 9.057], [0.65, 0.832, 5.974], [10.574, 4.145, 5.77], [1.605, 4.807, 9.874], [9.4, 8.942, 0.239], [1.578, 0.883, 11.152], [2.492, 5.983, 6.1], [6.154, 8.976, 9.204], [11.045, 0.589, 1.047], [3.488, 9.686, 5.136], [3.629, 2.209, 8.002], [2.639, 2.755, 10.024], [0.008, 8.941, 1.919], [8.99, 11.627, 7.578], [4.297, 8.345, 2.12], [3.558, 0.106, 5.32], [3.67, 3.68, 6.094], [7.668, 5.216, 2.373], [1.383, 6.336, 3.968], [11.909, 9.512, 10.043], [11.812, 3.573, 10.99], [8.271, 4.445, 9.964], [9.968, 9.045, 3.07], [5.843, 0.358, 3.316], [5.569, 2.607, 5.29], [6.539, 3.233, 3.198], [4.716, 2.457, 1.628], [10.943, 7.202, 0.743], [6.481, 0.172, 0.495], [0.712, 2.168, 0.787], [7.098, 9.837, 2.148], [9.941, 5.29, 1.753], [8.297, 10.796, 4.723], [0.665, 1.41, 9.098], [7.805, 0.029, 10.073], [2.306, 9.353, 10.219], [7.718, 7.828, 5.753], [10.91, 11.764, 3.818], [4.87, 0.908, 10.242], [10.787, 5.907, 7.443], [9.744, 7.383, 4.647], [5.721, 8.91, 4.62], [7.992, 3.332, 7.0], [9.657, 3.87, 11.914], [10.835, 8.13, 6.622], [9.798, 1.292, 6.013], [11.045, 5.544, 3.903], [3.248, 11.389, 10.972], [9.318, 1.549, 11.978], [0.527, 3.158, 6.287], [8.489, 8.456, 9.907], [0.944, 5.045, 7.63]]}}, "run_times": ["melt and quenches on learned NEPs in LAMMPS, and an anneal on PET-MAD-S 1.6, 6 runs (115 atoms): 4,124 to 5,783 s each on 4 vCPUs (AMD EPYC).", "r²SCAN+rVV10 relaxation in VASP, 6 runs (115 atoms): 536 to 1,164 s each on 16 vCPUs (AMD EPYC, Intel Xeon).", "r²SCAN response to a field in VASP, 4 runs (115 atoms): 1,492 to 3,026 s each on 16 vCPUs (AMD EPYC, Intel Xeon).", "r²SCAN+rVV10 force constants in VASP, 4 runs (115 atoms): 980 to 1,071 s each on 16 vCPUs (AMD EPYC).", "r²SCAN+rVV10 elastic constants in VASP, 6 runs (115 atoms): 889 to 2,043 s each on 16 vCPUs (AMD EPYC, Intel Xeon).", "HSE06 levels in VASP, 4 runs (115 atoms): 104 to 153 s each on 16 vCPUs (AMD EPYC, Intel Xeon).", "r²SCAN optical spectrum in VASP, 4 runs (115 atoms): 429 to 644 s each on 16 vCPUs (AMD EPYC, Intel Xeon).", "r²SCAN response to a field in VASP (again, by damped steps, as the Born charges had missed their sum rule) (115 atoms): 5,014 s on 16 vCPUs (AMD EPYC)."]}